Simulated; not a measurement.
{"formula": "Sc2Au2Sn", "space_group": "P4/mbm", "property": "Mössbauer parameters", "of": {"nucleus": "119Sn"}, "method": {"name": "r²SCAN", "program": "dft", "known_error": "In our tests its isomer shifts missed 27 measured ones by 0.12 mm/s on average, and its splittings were typically a quarter off, and too large for tin(II)."}, "notes": ["The parameters are for atoms at rest. Velocities are for the γ ray of 23.87 keV. The splitting has the sign of eQVzz, for the excited level's tabulated quadrupole moment Q of −132 mb (Stone, IAEA, INDC(NDS)-0833, 2021).", "The isomer shift is against CaSnO₃ or SnO₂, from the density at the nucleus by a straight line that is fitted to the measured shifts of 27 sites. How well it ranks similar crystals hasn't been tested.", "Spin–orbit coupling is left out, which can move the gradients at and beside Au and Sn. In our tests it moved some heavy elements' by next to nothing, and Bi's in Bi₂Se₃ by over half.", "The remaining notes are on the crystal's structure and ground state.", "A real form can lie above another if it is made at high pressure or temperature. DFT can also misrank two forms, as r²SCAN puts rutile above anatase, and hcp Co above bcc."], "structure": {"cell": {"a": 7.608, "c": 3.516}, "sites": [["Sc", "4g", 0.1671, 0.6671, 0], ["Au", "4h", 0.3701, 0.8701, 0.5], ["Sn", "2b", 0, 0, 0.5]], "relaxed_in": "r²SCAN", "starting_structure": "a calculated one from the Materials Project"}, "values": {"sites": {"Sn": {"isomer_shift_mm_per_s": 1.85, "quadrupole_splitting_mm_per_s": -0.31, "Vzz_1e21_V_per_m2": 3.71, "asymmetry": 0, "Vzz_axis": "along c"}}}, "ground_state": {"method": "r²SCAN", "program": "dft", "energy_above_hull_meV_per_atom": 50, "magnetic_order": "none"}, "notes_on_the_results": {"notes": ["By Löwdin's projections, Sn's valence shell holds 1.54 s and 3.19 p electrons, of which the p orbital along the axis of Vzz holds 0.97 electrons, and the two across it 1.11 each on average. These counts move charge from anions to cations, so they compare only between sites with like neighbours, and to about 0.03 electron. In our tests an imbalance of under 0.2 electron followed the gradient poorly. In a few test crystals an s electron was worth about +3.6 mm/s of shift, and a p electron −0.4.", "The remaining notes are on the crystal's structure and ground state.", "Another structure of this formula, one from the Materials Project in space group P4_2/mnm, lies 17 meV per atom below the crystal."]}, "run_times": {"this_property": ["r²SCAN single point with electric field gradients (10 atoms, 1,944 k-points): 13 s on 16 vCPUs (AMD EPYC).", "r²SCAN single point with electric field gradients (10 atoms, 900 k-points): 22 s on 4 vCPUs (AMD EPYC).", "r²SCAN single point (10 atoms, 448 k-points): 19 s on 4 vCPUs (AMD EPYC).", "Together these used 6.2 vCPU-minutes."]}}